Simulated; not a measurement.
{"series": "A monolayer of NbOBr₂", "what_changes": "the biaxial strain", "about": "These values are gathered from the members' own records, and the series may have further members that aren't given here. A pair of members is compared in the methods that have both. The methods disagree on it if two put it in opposite orders, each by more than any stated margin, and it's otherwise too close to tell if one is within that margin. Signs are counted likewise. A percentage is null where the mean size is within the margin. Agreement between methods doesn't show that they're right.", "quantities": [{"quantity": "the size of the polarisation along x, in pC/m", "methods_and_checks": ["Plane-wave PAW DFT in VASP, for free-standing layers with static nuclei, each in its method's own structure. Any values in HSE06 or the RPA are instead single points on the r²SCAN+rVV10 structures. Each layer's type of structure is assumed, and it may never have been made in that form. The layer has metal–oxygen chains along x, which halogens bridge along y, in a rectangular cell of 8 atoms. Its polar shift is the metals' along x, from midway between their oxygens. The pairing is the difference between the long and short metal–metal distances along y. The barrier is the top of the path over the polar form, with that form's lattice held. Polarisations, energies and gaps weren't checked against measurements. r²SCAN+rVV10's polar displacements are 21% off those measured in bulk crystals."], "members": [{"member": "−2% strain", "note": "In PBEsol and LDA it's unstable, and is left out.", "r²SCAN+rVV10": 0.0, "r²SCAN": 0.0}, {"member": "−1% strain", "note": "In LDA it's unstable, and is left out.", "r²SCAN+rVV10": 83.0, "r²SCAN": 108.0, "PBEsol": 64.0, "HSE06": 81.0}, {"member": "0% strain", "r²SCAN+rVV10": 130.0, "r²SCAN": 146.0, "PBEsol": 122.0, "HSE06": 127.0, "LDA": 0.0}, {"member": "+1% strain", "r²SCAN+rVV10": 161.0, "r²SCAN": 172.0, "PBEsol": 156.0, "LDA": 103.0, "HSE06": 157.0}, {"member": "+2% strain", "r²SCAN+rVV10": 183.0, "r²SCAN": 193.0, "PBEsol": 181.0, "LDA": 142.0, "HSE06": 179.0}, {"member": "+4% strain", "r²SCAN+rVV10": 216.0, "r²SCAN": 223.0, "PBEsol": 215.0, "LDA": 190.0, "HSE06": 212.0}], "agreement": {"margin": 2.0, "all methods": {"on_each_member's_sign": {"agree": 4, "disagree": 0, "too_close_to_tell": 2}, "on_each_pair's_order": {"agree": 15, "disagree": 0}}, "r²SCAN against r²SCAN+rVV10": {"on_each_member's_sign": {"agree": 5, "disagree": 0, "too_close_to_tell": 1}, "on_each_pair's_order": {"agree": 15, "disagree": 0}, "mean_difference": 11.5, "mean_absolute_difference_as_percent_of_the_mean_size": 8.9, "mean_absolute_difference_in_changes_between_members_as_percent_of_their_mean_size": 10.8}, "PBEsol against r²SCAN+rVV10": {"on_each_member's_sign": {"agree": 5, "disagree": 0}, "on_each_pair's_order": {"agree": 10, "disagree": 0}, "mean_difference": -7.0, "mean_absolute_difference_as_percent_of_the_mean_size": 4.5, "mean_absolute_difference_in_changes_between_members_as_percent_of_their_mean_size": 13.2}, "HSE06 against r²SCAN+rVV10": {"on_each_member's_sign": {"agree": 5, "disagree": 0}, "on_each_pair's_order": {"agree": 10, "disagree": 0}, "mean_difference": -3.4, "mean_absolute_difference_as_percent_of_the_mean_size": 2.2, "mean_absolute_difference_in_changes_between_members_as_percent_of_their_mean_size": 1.6}, "LDA against r²SCAN+rVV10": {"on_each_member's_sign": {"agree": 3, "disagree": 0, "too_close_to_tell": 1}, "on_each_pair's_order": {"agree": 6, "disagree": 0}, "mean_difference": -63.8, "mean_absolute_difference_as_percent_of_the_mean_size": 37.0, "mean_absolute_difference_in_changes_between_members_as_percent_of_their_mean_size": 117.5}}}, {"quantity": "the energy with no polar shift over the polar form's, on that form's lattice, in meV per cell", "methods_and_checks": ["Plane-wave PAW DFT in VASP, for free-standing layers with static nuclei, each in its method's own structure. Any values in HSE06 or the RPA are instead single points on the r²SCAN+rVV10 structures. Each layer's type of structure is assumed, and it may never have been made in that form. The layer has metal–oxygen chains along x, which halogens bridge along y, in a rectangular cell of 8 atoms. Its polar shift is the metals' along x, from midway between their oxygens. The pairing is the difference between the long and short metal–metal distances along y. The barrier is the top of the path over the polar form, with that form's lattice held. Polarisations, energies and gaps weren't checked against measurements. r²SCAN+rVV10's polar displacements are 21% off those measured in bulk crystals."], "members": [{"member": "−2% strain", "note": "In PBEsol and LDA it's unstable, and is left out.", "r²SCAN+rVV10": 0.0, "r²SCAN": 0.05}, {"member": "−1% strain", "note": "In LDA it's unstable, and is left out.", "r²SCAN+rVV10": 4.3, "r²SCAN": 13.04, "PBEsol": 1.31, "HSE06": 18.41}, {"member": "0% strain", "r²SCAN+rVV10": 29.09, "r²SCAN": 48.17, "PBEsol": 19.56, "LDA": 0.0, "HSE06": 66.21}, {"member": "+1% strain", "r²SCAN+rVV10": 75.46, "r²SCAN": 104.97, "PBEsol": 58.72, "LDA": 9.94, "HSE06": 135.39}, {"member": "+2% strain", "r²SCAN+rVV10": 142.89, "r²SCAN": 182.8, "PBEsol": 118.23, "LDA": 40.34, "HSE06": 225.94}, {"member": "+4% strain", "r²SCAN+rVV10": 338.21, "r²SCAN": 398.96, "PBEsol": 296.05, "LDA": 160.3, "HSE06": 468.63}], "agreement": {"margin": 0.5, "all methods": {"on_each_member's_sign": {"agree": 4, "disagree": 0, "too_close_to_tell": 2}, "on_each_pair's_order": {"agree": 15, "disagree": 0}}, "r²SCAN against r²SCAN+rVV10": {"on_each_member's_sign": {"agree": 5, "disagree": 0, "too_close_to_tell": 1}, "on_each_pair's_order": {"agree": 15, "disagree": 0}, "mean_difference": 26.3, "mean_absolute_difference_as_percent_of_the_mean_size": 26.8, "mean_absolute_difference_in_changes_between_members_as_percent_of_their_mean_size": 18.9}, "PBEsol against r²SCAN+rVV10": {"on_each_member's_sign": {"agree": 5, "disagree": 0}, "on_each_pair's_order": {"agree": 10, "disagree": 0}, "mean_difference": -19.2, "mean_absolute_difference_as_percent_of_the_mean_size": 16.3, "mean_absolute_difference_in_changes_between_members_as_percent_of_their_mean_size": 12.0}, "HSE06 against r²SCAN+rVV10": {"on_each_member's_sign": {"agree": 5, "disagree": 0}, "on_each_pair's_order": {"agree": 10, "disagree": 0}, "mean_difference": 64.9, "mean_absolute_difference_as_percent_of_the_mean_size": 55.0, "mean_absolute_difference_in_changes_between_members_as_percent_of_their_mean_size": 35.6}, "LDA against r²SCAN+rVV10": {"on_each_member's_sign": {"agree": 3, "disagree": 0, "too_close_to_tell": 1}, "on_each_pair's_order": {"agree": 6, "disagree": 0}, "mean_difference": -93.8, "mean_absolute_difference_as_percent_of_the_mean_size": 64.0, "mean_absolute_difference_in_changes_between_members_as_percent_of_their_mean_size": 48.6}}}, {"quantity": "the polar shift along x, in Å", "methods_and_checks": ["Plane-wave PAW DFT in VASP, for free-standing layers with static nuclei, each in its method's own structure. Any values in HSE06 or the RPA are instead single points on the r²SCAN+rVV10 structures. Each layer's type of structure is assumed, and it may never have been made in that form. The layer has metal–oxygen chains along x, which halogens bridge along y, in a rectangular cell of 8 atoms. Its polar shift is the metals' along x, from midway between their oxygens. The pairing is the difference between the long and short metal–metal distances along y. The barrier is the top of the path over the polar form, with that form's lattice held. Polarisations, energies and gaps weren't checked against measurements. r²SCAN+rVV10's polar displacements are 21% off those measured in bulk crystals."], "members": [{"member": "−2% strain", "note": "In PBEsol and LDA it's unstable, and is left out.", "r²SCAN+rVV10": 0.001, "r²SCAN": 0.023}, {"member": "−1% strain", "note": "In LDA it's unstable, and is left out.", "r²SCAN+rVV10": 0.067, "r²SCAN": 0.09, "PBEsol": 0.049}, {"member": "0% strain", "r²SCAN+rVV10": 0.112, "r²SCAN": 0.129, "PBEsol": 0.101, "LDA": 0.005}, {"member": "+1% strain", "r²SCAN+rVV10": 0.147, "r²SCAN": 0.162, "PBEsol": 0.137, "LDA": 0.084}, {"member": "+2% strain", "r²SCAN+rVV10": 0.178, "r²SCAN": 0.192, "PBEsol": 0.169, "LDA": 0.123}, {"member": "+4% strain", "r²SCAN+rVV10": 0.235, "r²SCAN": 0.248, "PBEsol": 0.226, "LDA": 0.186}], "agreement": {"margin": 0.01, "all methods": {"on_each_member's_sign": {"agree": 4, "disagree": 0, "too_close_to_tell": 2}, "on_each_pair's_order": {"agree": 15, "disagree": 0}}, "r²SCAN against r²SCAN+rVV10": {"on_each_member's_sign": {"agree": 5, "disagree": 0, "too_close_to_tell": 1}, "on_each_pair's_order": {"agree": 15, "disagree": 0}, "mean_difference": 0.0173, "mean_absolute_difference_as_percent_of_the_mean_size": 14.1, "mean_absolute_difference_in_changes_between_members_as_percent_of_their_mean_size": 4.9}, "PBEsol against r²SCAN+rVV10": {"on_each_member's_sign": {"agree": 5, "disagree": 0}, "on_each_pair's_order": {"agree": 10, "disagree": 0}, "mean_difference": -0.0114, "mean_absolute_difference_as_percent_of_the_mean_size": 7.7, "mean_absolute_difference_in_changes_between_members_as_percent_of_their_mean_size": 5.0}, "LDA against r²SCAN+rVV10": {"on_each_member's_sign": {"agree": 3, "disagree": 0, "too_close_to_tell": 1}, "on_each_pair's_order": {"agree": 6, "disagree": 0}, "mean_difference": -0.0685, "mean_absolute_difference_as_percent_of_the_mean_size": 40.8, "mean_absolute_difference_in_changes_between_members_as_percent_of_their_mean_size": 45.5}}}, {"quantity": "the gap, in eV", "methods_and_checks": ["Plane-wave PAW DFT in VASP, for free-standing layers with static nuclei, each in its method's own structure. Any values in HSE06 or the RPA are instead single points on the r²SCAN+rVV10 structures. Each layer's type of structure is assumed, and it may never have been made in that form. The layer has metal–oxygen chains along x, which halogens bridge along y, in a rectangular cell of 8 atoms. Its polar shift is the metals' along x, from midway between their oxygens. The pairing is the difference between the long and short metal–metal distances along y. The barrier is the top of the path over the polar form, with that form's lattice held. Polarisations, energies and gaps weren't checked against measurements. r²SCAN+rVV10's polar displacements are 21% off those measured in bulk crystals."], "members": [{"member": "−2% strain", "note": "In PBEsol and LDA it's unstable, and is left out.", "r²SCAN+rVV10": 1.121, "r²SCAN": 1.08, "HSE06": 1.831}, {"member": "−1% strain", "note": "In LDA it's unstable, and is left out.", "r²SCAN+rVV10": 1.071, "r²SCAN": 1.085, "PBEsol": 0.765, "PBEsol with spin–orbit coupling": 0.761, "HSE06": 1.792}, {"member": "0% strain", "r²SCAN+rVV10": 1.096, "r²SCAN": 1.121, "PBEsol": 0.8, "PBEsol with spin–orbit coupling": 0.795, "LDA": 0.678, "HSE06": 1.822}, {"member": "+1% strain", "r²SCAN+rVV10": 1.142, "r²SCAN": 1.171, "PBEsol": 0.841, "PBEsol with spin–orbit coupling": 0.837, "LDA": 0.713, "HSE06": 1.872}, {"member": "+2% strain", "r²SCAN+rVV10": 1.195, "r²SCAN": 1.225, "PBEsol": 0.894, "PBEsol with spin–orbit coupling": 0.89, "LDA": 0.758, "HSE06": 1.929}, {"member": "+4% strain", "r²SCAN+rVV10": 1.307, "r²SCAN": 1.337, "PBEsol": 1.008, "PBEsol with spin–orbit coupling": 1.004, "LDA": 0.873, "HSE06": 2.046}], "agreement": {"margin": 0.02, "all methods": {"on_each_member's_sign": {"agree": 6, "disagree": 0}, "on_each_pair's_order": {"agree": 13, "disagree": 1, "too_close_to_tell": 1}}, "r²SCAN against r²SCAN+rVV10": {"on_each_member's_sign": {"agree": 6, "disagree": 0}, "on_each_pair's_order": {"agree": 13, "disagree": 1, "too_close_to_tell": 1}, "mean_difference": 0.0145, "mean_absolute_difference_as_percent_of_the_mean_size": 2.4, "mean_absolute_difference_in_changes_between_members_as_percent_of_their_mean_size": 27.2}, "HSE06 against r²SCAN+rVV10": {"on_each_member's_sign": {"agree": 6, "disagree": 0}, "on_each_pair's_order": {"agree": 14, "disagree": 0, "too_close_to_tell": 1}, "mean_difference": 0.727, "mean_absolute_difference_as_percent_of_the_mean_size": 62.9, "mean_absolute_difference_in_changes_between_members_as_percent_of_their_mean_size": 12.6}, "PBEsol against r²SCAN+rVV10": {"on_each_member's_sign": {"agree": 5, "disagree": 0}, "on_each_pair's_order": {"agree": 10, "disagree": 0}, "mean_difference": -0.301, "mean_absolute_difference_as_percent_of_the_mean_size": 25.9, "mean_absolute_difference_in_changes_between_members_as_percent_of_their_mean_size": 3.9}, "PBEsol with spin–orbit coupling against r²SCAN+rVV10": {"on_each_member's_sign": {"agree": 5, "disagree": 0}, "on_each_pair's_order": {"agree": 10, "disagree": 0}, "mean_difference": -0.305, "mean_absolute_difference_as_percent_of_the_mean_size": 26.2, "mean_absolute_difference_in_changes_between_members_as_percent_of_their_mean_size": 3.5}, "LDA against r²SCAN+rVV10": {"on_each_member's_sign": {"agree": 4, "disagree": 0}, "on_each_pair's_order": {"agree": 6, "disagree": 0}, "mean_difference": -0.429, "mean_absolute_difference_as_percent_of_the_mean_size": 36.2, "mean_absolute_difference_in_changes_between_members_as_percent_of_their_mean_size": 9.0}}}, {"quantity": "the barrier to uniform reversal with the lattice held, in meV per cell", "methods_and_checks": ["Plane-wave PAW DFT in VASP, for free-standing layers with static nuclei, each in its method's own structure. Any values in HSE06 or the RPA are instead single points on the r²SCAN+rVV10 structures. Each layer's type of structure is assumed, and it may never have been made in that form. The layer has metal–oxygen chains along x, which halogens bridge along y, in a rectangular cell of 8 atoms. Its polar shift is the metals' along x, from midway between their oxygens. The pairing is the difference between the long and short metal–metal distances along y. The barrier is the top of the path over the polar form, with that form's lattice held. Polarisations, energies and gaps weren't checked against measurements. r²SCAN+rVV10's polar displacements are 21% off those measured in bulk crystals."], "members": [{"member": "−1% strain", "note": "In LDA it's unstable, and is left out.", "r²SCAN+rVV10": 3.15, "r²SCAN": 7.95, "PBEsol": 1.31, "HSE06": 11.56}, {"member": "0% strain", "r²SCAN+rVV10": 16.34, "r²SCAN": 26.0, "PBEsol": 11.22, "HSE06": 35.95}, {"member": "+1% strain", "r²SCAN+rVV10": 39.72, "r²SCAN": 54.51, "PBEsol": 31.13, "LDA": 5.88, "HSE06": 70.14}, {"member": "+2% strain", "r²SCAN+rVV10": 73.43, "r²SCAN": 93.27, "PBEsol": 60.91, "LDA": 21.45, "HSE06": 114.95}, {"member": "+4% strain", "r²SCAN+rVV10": 170.38, "r²SCAN": 200.42, "PBEsol": 149.41, "LDA": 81.47, "HSE06": 234.14}], "agreement": {"margin": 0.5, "all methods": {"on_each_member's_sign": {"agree": 5, "disagree": 0}, "on_each_pair's_order": {"agree": 10, "disagree": 0}}, "r²SCAN against r²SCAN+rVV10": {"on_each_member's_sign": {"agree": 5, "disagree": 0}, "on_each_pair's_order": {"agree": 10, "disagree": 0}, "mean_difference": 15.8, "mean_absolute_difference_as_percent_of_the_mean_size": 26.1, "mean_absolute_difference_in_changes_between_members_as_percent_of_their_mean_size": 15.5}, "PBEsol against r²SCAN+rVV10": {"on_each_member's_sign": {"agree": 5, "disagree": 0}, "on_each_pair's_order": {"agree": 10, "disagree": 0}, "mean_difference": -9.81, "mean_absolute_difference_as_percent_of_the_mean_size": 16.2, "mean_absolute_difference_in_changes_between_members_as_percent_of_their_mean_size": 11.7}, "HSE06 against r²SCAN+rVV10": {"on_each_member's_sign": {"agree": 5, "disagree": 0}, "on_each_pair's_order": {"agree": 10, "disagree": 0}, "mean_difference": 32.7, "mean_absolute_difference_as_percent_of_the_mean_size": 54.0, "mean_absolute_difference_in_changes_between_members_as_percent_of_their_mean_size": 33.9}, "LDA against r²SCAN+rVV10": {"on_each_member's_sign": {"agree": 3, "disagree": 0}, "on_each_pair's_order": {"agree": 3, "disagree": 0}, "mean_difference": -58.2, "mean_absolute_difference_as_percent_of_the_mean_size": 61.6, "mean_absolute_difference_in_changes_between_members_as_percent_of_their_mean_size": 42.1}}}]}